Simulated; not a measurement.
{"formula": "CrO(PO4)", "space_group": "Pnma", "property": "altermagnetism and spin splitting", "method": {"name": "r²SCAN+U (U = 1 eV on Cr)", "program": "dft", "known_error": "Its classing of a given order agreed with a second analysis for all 137 antiferromagnets in our tests, so it is as sure as the calculated order and structure."}, "notes": ["In the calculated order, spins are opposed in all of the Cr–Cr pairs at 4.00 Å and in none at 4.73 Å. The real crystal's pattern can be another.", "The remaining notes are on the crystal's structure and ground state.", "In our tests on oxides, the gap in r²SCAN with a U missed measured ones by 0.5 eV on average, and was about as often too wide as too narrow.", "r²SCAN+U can choose the wrong magnetic order, or give one to a crystal that really has none."], "caution": "The crystal's structure or ground state is in some doubt; see the notes after the results.", "values": {"is_altermagnet": false, "largest_spin_moment_within_a_sphere_μB": 0.83, "best_other_order_less_best_altermagnet_meV_per_magnetic_atom": -7.4}, "structure": {"cell": {"a": 7.92, "b": 6.003, "c": 7.062}, "sites": [["Cr", "4c", 0.1891, 0.25, 0.2089], ["P", "4c", 0.3804, 0.25, 0.6081], ["O", "4c", 0.0514, 0.25, 0.9927], ["O", "4c", 0.2329, 0.25, 0.4685], ["O", "4c", 0.3688, 0.25, 0.1273], ["O", "8d", 0.1325, 0.5485, 0.2422]], "relaxed_in": "r²SCAN+U (U = 1 eV on Cr)", "starting_structure": "a calculated one from the Alexandria database"}, "ground_state": {"method": "r²SCAN+U", "program": "dft", "energy_above_hull_meV_per_atom": 32, "magnetic_order": "antiferromagnetic"}, "notes_on_the_results": {"notes": ["It isn't an altermagnet, since an inversion takes one spin's atoms to the other's, which makes the two spins' bands the same at every k-point. Of the orders that were searched, the best altermagnet lies 7.4 meV per Cr higher. That compares the best order of each sort on the structure and k-points of the search's rougher runs, and so leaves out what each gains by relaxing.", "The remaining notes are on the crystal's structure and ground state.", "Another structure of this formula, one from the Materials Project in space group P4/n, lies 6 meV per atom below the crystal."]}}